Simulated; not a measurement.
{"formula": "Au", "space_group": "Fm-3m", "property": "the elastic constants, and the bulk, shear and Young's moduli", "method": {"name": "small strains, starting from the crystal as relaxed in optB88-vdW", "program": "VASP 6.6.1", "run_in": "optB88-vdW", "as_run": ["VASP strained the relaxed crystal, in optB88-vdW."], "in_general": "The cell is strained slightly along each independent direction, its atoms are relaxed, and the elastic constants are read from the stresses, in the ground state's own method and magnetic order. The moduli are Hill's means for a dense polycrystal at 0 K. They say how a perfect crystal gives at first, and nothing of when it yields or breaks. Our DFT code, VASP or ABINIT gives the forces and stresses, and our own scripts fit the constants to them. Outside our DFT code they also relax the atoms, and they correct VASP's stress for its cutoff."}, "notes": ["VASP strained the relaxed crystal, in optB88-vdW."], "values": {"bulk_modulus_in_GPa": 142, "shear_modulus_in_GPa": 17, "Young's_modulus_in_GPa": 48}, "structure": {"cell": {"a": 4.16}, "sites": [["Au", "4a", 0, 0, 0]], "relaxed_in": "optB88-vdW", "starting_structure": "a measured one from the Crystallography Open Database"}, "notes_on_the_results": {"notes": ["Elastic constants in GPa (atoms relaxed under strains of about 2%): C₁₁ = 155, C₁₂ = 135, C₄₄ = 24.1.", "A polycrystal, by Hill's mean: bulk modulus 142 GPa, shear modulus 16.6 GPa, Young's modulus 47.9 GPa, Poisson's ratio 0.44."]}, "run_times": {"this_calculation": ["The learned potential PET-OMat, finite-difference Hessian to precondition DFT's relaxation, 2 runs (1 atom): 1 s each on 4 vCPUs (AMD EPYC).", "VASP, optB88-vdW relaxation in a fixed cell for the elastic constants, 2 runs (1 atom, 28×28×28 k-mesh, 1 step): 85 to 93 s each on 16 vCPUs (Intel Xeon).", "Together these used 48 vCPU-minutes."]}}